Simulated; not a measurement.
{"formula": "Pd6Al2B", "space_group": "Fm-3m", "property": "Bader charges", "method": {"name": "r²SCAN, with Bader's analysis of the density", "program": "our DFT code", "known_error": "In our tests on over 100 crystals, our DFT code's and VASP's mean charges of an element differed by 0.01 e in the median, and by about 0.3 e at most, in perchlorates, where our DFT code's match a calculation with all the electrons."}, "notes": ["A Bader charge is not an oxidation state: in a salt it's usually smaller, and in an alloy it also counts how the atoms share the space.", "Our own script averages the atoms' charges, and gives any maximum of the density on a bond between two like atoms of a non-metal or metalloid to those atoms.", "Electrons between the atoms, as in an electride, count as an atom's unless the density has a maximum there."], "structure": {"cell": {"a": 7.961}, "sites": [["Pd", "24e", 0.2557, 0, 0], ["Al", "8c", 0.25, 0.25, 0.25], ["B", "4a", 0, 0, 0]], "relaxed_in": "r²SCAN", "starting_structure": "a calculated one from the Alexandria database"}, "values": {"mean_charges_e": {"Pd": -0.57, "Al": 1.51, "B": 0.4}, "mean_basin_volumes_Å3": {"Pd": 17.2, "Al": 9.0, "B": 5.2}}, "ground_state": {"method": "r²SCAN", "program": "our DFT code", "energy_above_hull_meV_per_atom": 68, "magnetic_order": "none"}, "run_times": {"this_property": ["Our DFT code, r²SCAN single point with Bader charges (9 atoms, 9×9×9 k-mesh): 14 s on 4 vCPUs (AMD EPYC)."]}}